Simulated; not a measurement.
{"formula": "La3ScMg", "space_group": "C2/m", "property": "Bader charges", "method": {"name": "r²SCAN, with Bader's analysis of the density", "program": "our DFT code", "known_error": "In our tests on over 100 crystals, our DFT code's and VASP's mean charges of an element differed by 0.01 e in the median, and by about 0.3 e at most, in perchlorates, where our DFT code's match a calculation with all the electrons."}, "notes": ["Sites are numbered by element in the order of the structure's list, and are given only where an element's atoms differ by 0.05 e or more.", "A Bader charge is not an oxidation state: in a salt it's usually smaller, and in an alloy it also counts how the atoms share the space.", "Our own script averages the atoms' charges, and gives any maximum of the density on a bond between two like atoms of a non-metal or metalloid to those atoms.", "Electrons between the atoms, as in an electride, count as an atom's unless the density has a maximum there."], "caution": "The crystal's structure or ground state is in some doubt; see the notes after the results.", "structure": {"cell": {"a": 24.389, "b": 3.626, "c": 7.267, "beta": 98.92}, "sites": [["La", "4i", 0.0057, 0, 0.2714], ["La", "4i", 0.2025, 0, 0.3399], ["La", "4i", 0.4016, 0, 0.9516], ["Sc", "4i", 0.2018, 0, 0.8614], ["Mg", "4i", 0.3918, 0, 0.428]], "relaxed_in": "r²SCAN", "starting_structure": "a calculated one from the Alexandria database"}, "values": {"mean_charges_e": {"La": 0.07, "Sc": 0.25, "Mg": -0.46}, "charges_of_unlike_sites_e": {"La1": 0.19, "La2": 0.03, "La3": -0.01}, "mean_basin_volumes_Å3": {"La": 34.5, "Sc": 25.7, "Mg": 29.5}}, "ground_state": {"method": "r²SCAN", "program": "our DFT code", "energy_above_hull_meV_per_atom": 100, "magnetic_order": "ferromagnetic", "kind_of_order_is_decided_in_this_method": false}, "notes_on_the_results": {"notes": ["The remaining notes are on the crystal's structure and ground state.", "Started from a learned potential's guess instead, DFT relaxes the crystal into another form, with space group C2/m and 32.25 Å³ per atom, which is 38 meV per atom lower, and which the energy above the hull doesn't count.", "The magnetic order is undecided, since the lowest states are too close to rank with confidence. DFT often gives a metal weak moments that the real one lacks, so this one's may not be real."]}, "run_times": {"this_property": ["Our DFT code, r²SCAN single point with Bader charges (10 atoms, 392 k-points, spin-polarised): 2.4 min on 16 vCPUs (Intel Xeon)."]}}